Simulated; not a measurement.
{"formula": "GaAsO4", "space_group": "P3_121", "property": "relaxed structure and ground state", "method": {"name": "PBEsol", "program": "dft", "in_general": "The crystal is relaxed with density functional theory in a plane-wave PAW code, using PBEsol, a GGA functional, with spin. DFT starts from a learned potential's guess (PET-MAD or PET-OMat) where that lies near the starting structure, and from the starting structure too where the guess goes far. A few collinear magnetic orders are tried wherever a moment survives, and the relaxation keeps the starting symmetry unless such an order lowers it. All this is at 0 K, for perfectly ordered crystals, without zero-point energy, spin–orbit coupling, a Hubbard U or long-range dispersion forces."}, "structure": {"cell": {"a": 5.006, "c": 11.473}, "sites": [["Ga", "3a", 0.4516, 0, "1/3"], ["As", "3b", 0.45, 0, "5/6"], ["O", "6c", 0.0777, 0.6824, 0.2846], ["O", "6c", 0.0994, 0.7028, 0.7956]], "relaxed_in": "PBEsol", "starting_structure": "a measured one from the Crystallography Open Database", "before_relaxation": {"space_group": "P3_121", "cell": {"a": 4.993, "c": 11.366}, "sites": [["Ga", "3a", 0.4504, 0, "1/3"], ["As", "3b", 0.4499, 0, "5/6"], ["O", "6c", 0.091, 0.6915, 0.2859], ["O", "6c", 0.0955, 0.6965, 0.7912]]}}, "values": {"volume_Å3_per_atom": 13.83, "density_g_per_cm3": 4.17, "formation_energy_eV_per_atom": -1.53, "band_gap_eV": 3.31, "least_direct_gap_eV": 3.37, "magnetic_order": "none"}, "measured": ["Measured at 293 K: a = 4.993 Å and c = 11.366 Å (Revue de Chimie Minerale 20, 338, 1983; COD 1518033). The relaxed volume is 1.5% larger. In the measured cell, the relaxed fractional coordinates put every atom within 0.07 Å of its measured place."], "notes_on_the_results": {"notes": ["Relaxed GaAsO₄: space group P3_121, 18 atoms in the primitive cell, 13.83 Å³ per atom, 4.17 g/cm³", "Neighbours: Ga has 4 O at 1.84 Å [GaO₄ tetrahedron, angles 105 to 114°]. As has 4 O (2 at 1.69 and 2 at 1.70 Å) [AsO₄ tetrahedron, angles 107 to 113°]. O1 has 1 As at 1.70 Å and 1 Ga at 1.84 Å (As–O–Ga 128°). O2 has 1 As at 1.69 Å and 1 Ga at 1.84 Å (As–O–Ga 128°).", "Formation energy: −1.530 eV per atom, from α-Ga (space group Cmce), grey As (space group R-3m) and O₂ molecules.", "Magnetism: no moments survive from a start with parallel spins.", "Band gap (PBEsol): 3.31 eV, indirect, from M to Γ. The least direct gap is 3.37 eV, at Γ."]}, "run_times": {"this_calculation": ["PBEsol single point, 2 runs (18 atoms): 18 s (50 k-points, spin-polarised) and 23 s (243 k-points) on 4 vCPUs (Intel Xeon).", "PBEsol relaxation (18 atoms, 50 k-points, 5 steps): 11 s on 4 vCPUs (AMD EPYC).", "PBEsol single point with band energies, 2 runs (18 atoms, 50 k-points): 15 s (bands at 27 k-points) and 16 s (bands at 52 k-points) on 4 vCPUs.", "Together these used 5.5 vCPU-minutes."]}}